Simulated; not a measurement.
{"formula": "AgNbO3", "space_group": "Pbcm", "property": "an insulator's gap by self-consistent GW, the same whatever the starting functional", "method": {"name": "QSGW, starting from the crystal as relaxed in r²SCAN", "program": "VASP 6.6.1; our DFT code", "as_run": ["QSGW, by VASP on top of our DFT code's G₀W₀, on the structure that r²SCAN relaxed in our DFT code, without spin–orbit coupling or phonons. Starting from HSE06, the levels and orbitals are iterated in both G and the screening."], "by_quantity": ["band gap, least direct gap: QSGW"], "in_general": "Quasiparticle self-consistent GW iterates the levels and orbitals until they reproduce themselves, so it doesn't depend on the starting functional. Its screening lacks the attraction between electrons and holes and is too weak, so its gaps were 0.55 eV wider than measured ones on average over 154 crystals (Großmann and colleagues, 2025). Spin–orbit coupling and phonons, which both narrow gaps, are left out. Our DFT code calculates the first step and VASP the further cycles. Our own scripts extrapolate the first step in plane waves and k-points, add the cycles' change, corrected for their coarse mesh, and interpolate onto denser bands."}, "notes": ["QSGW, by VASP on top of our DFT code's G₀W₀, on the structure that r²SCAN relaxed in our DFT code, without spin–orbit coupling or phonons. Starting from HSE06, the levels and orbitals are iterated in both G and the screening."], "structure": {"cell": {"a": 5.575, "b": 5.639, "c": 15.579}, "sites": [["Ag", "4c", 0.2414, 0.25, 0], ["Ag", "4d", 0.2377, 0.2201, 0.25], ["Nb", "8e", 0.2565, 0.7182, 0.125], ["O", "4c", 0.8088, 0.25, 0], ["O", "4d", 0.3052, 0.7714, 0.25], ["O", "8e", 0.0415, 0.034, 0.6398], ["O", "8e", 0.461, 0.0413, 0.1102]], "relaxed_in": "r²SCAN", "starting_structure": "a measured one from the Crystallography Open Database"}, "values": {"band_gap_by_QSGW_in_eV": 4.05, "least_direct_gap_by_QSGW_in_eV": 4.1}, "notes_on_the_results": {"notes": ["Band gap by QSGW: 4.05 eV, indirect, from a point near k = (0.45, 0.15, 0) to the zone-boundary point k = (0.5, 0.5, 0). The least direct gap is 4.10 eV, at the zone-boundary point k = (0.5, 0.5, 0). Other k-points, in another valley or along a flat band, lie so near an edge in energy that whether the gap is direct is too close to tell. Taken at face value, the valence band is 0.03 eV lower at a point near k = (0.45, 0.38, 0) than at a point near k = (0.45, 0.15, 0), and the conduction band is 0.04 eV higher at a point near k = (0.32, 0.32, 0) than at the zone-boundary point k = (0.5, 0.5, 0). Here k is in the reciprocal axes of the conventional cell.", "Between the two edge states HSE06 gives a gap of 3.17 eV, one step of GW from it gives 3.61 and QSGW gives 4.05."], "on_the_method": {"caveats": ["The numerical error is about ±0.14 eV, its largest part from interpolating between the mesh's k-points."], "uncertainty_of_the_calculation": {"band gap": "0.14 eV"}}}, "run_times": {"this_calculation": ["Our DFT code, G₀W₀@HSE06 quasiparticle energies with their ground state (40 atoms, 4 k-points, 1,312 bands, 100 eV screening cutoff): 1.8 min on 16 vCPUs (Intel Xeon).", "Our DFT code, G₀W₀@HSE06 quasiparticle energies with their ground state (40 atoms, 16 k-points, 1,312 bands, 100 eV screening cutoff): 3.0 min on 60 vCPUs (AMD EPYC).", "Our DFT code, G₀W₀@r²SCAN quasiparticle energies with their ground state, 2 runs (40 atoms, 2 k-points): 60 s (1,312 bands, 100 eV screening cutoff) and 1.8 min (1,396 bands, 105 eV screening cutoff) on 4 vCPUs (AMD EPYC).", "Our DFT code, G₀W₀@r²SCAN quasiparticle energies with their ground state (40 atoms, 2 k-points, 2,557 bands, 165 eV screening cutoff): 67 s on 16 vCPUs (AMD EPYC).", "Our DFT code, G₀W₀@r²SCAN quasiparticle energies with their ground state (40 atoms, 2 k-points, 4,862 bands, 260 eV screening cutoff): 7.7 min on 60 vCPUs (AMD EPYC).", "Our DFT code, r²SCAN single point with band energies (40 atoms, 18 k-points, bands at 6 k-points): 29 s on 4 vCPUs (AMD EPYC)."]}}